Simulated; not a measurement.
{"formula": "Cs2PbCu2Cl6", "space_group": "C2/m", "property": "electric field gradients and quadrupole couplings", "method": {"name": "r²SCAN+rVV10", "program": "dft", "known_error": "In our tests on 74 crystals, 83 quadrupole couplings of various elements lay typically 10% from the measured ones, and within 25% four times in five, though small ones can be far off."}, "notes": ["The gradients are for atoms at rest. Vzz is the tensor's principal value of largest size. A coupling is the size of eQVzz/h, for the isotope's tabulated quadrupole moment Q (Stone, IAEA, INDC(NDS)-0833, 2021). A site's number counts its element's sites in the structure's order.", "Spin–orbit coupling is left out, which can move the gradients at and beside Pb. In our tests it moved some heavy elements' by next to nothing, and Bi's in Bi₂Se₃ by over half.", "We haven't compared a gradient at Pb with measurement, so the known error doesn't cover it.", "The remaining notes are on the crystal's structure and ground state.", "r²SCAN binds monovalent Cu in halides too weakly against divalent Cu and the metal, by 0.3 to 0.5 eV for each Cu atom in our tests against measurement. So it makes the real CuCl, CuBr and CuI unstable, and halides with less Cu too stable.", "r²SCAN+rVV10 puts Cu's and Ag's filled d levels too high, so such a compound's gap is typically 1 to 2 eV too narrow, and can close.", "With spin–orbit coupling a gap in r²SCAN+rVV10 is usually too narrow, so it needn't be nearer the real one than the gap without."], "structure": {"cell": {"a": 13.071, "b": 7.547, "c": 7.739, "beta": 120.67}, "sites": [["Cs", "4i", 0.2337, 0, 0.718], ["Pb", "2a", 0, 0, 0], ["Cu", "4i", 0.4474, 0, 0.306], ["Cl", "4i", 0.2535, 0, 0.1967], ["Cl", "8j", 0.0363, 0.2512, 0.3011]], "relaxed_in": "r²SCAN+rVV10", "starting_structure": "a calculated one from the Alexandria database"}, "values": {"sites": {"Cs": {"Vzz_1e21_V_per_m2": 0.82, "asymmetry": 0.73, "isotope": "133Cs", "quadrupole_coupling_size_MHz": 0.068, "highest_NQR_line_MHz": 0.014}, "Pb": {"Vzz_1e21_V_per_m2": -5.45, "asymmetry": 0.51}, "Cu": {"Vzz_1e21_V_per_m2": 11.5, "asymmetry": 0.01, "Vzz_axis": "at 84° to its shortest bond (to Cl)", "isotope": "63Cu", "quadrupole_coupling_size_MHz": 61.2, "highest_NQR_line_MHz": 30.6}, "Cl1": {"Vzz_1e21_V_per_m2": 10.8, "asymmetry": 0.07, "isotope": "35Cl", "quadrupole_coupling_size_MHz": 21.3, "highest_NQR_line_MHz": 10.7}, "Cl2": {"Vzz_1e21_V_per_m2": 8.76, "asymmetry": 0.43, "isotope": "35Cl", "quadrupole_coupling_size_MHz": 17.3, "highest_NQR_line_MHz": 8.91}}}, "ground_state": {"method": "r²SCAN+rVV10", "program": "dft", "energy_above_hull_meV_per_atom": 37, "magnetic_order": "none"}, "notes_on_the_results": {"notes": ["By Löwdin's projections, Cu's d orbitals hold 9.84 electrons, and dxy + dx²−y² − (dxz + dyz)/2 − dz² is +0.02, with z along the axis of Vzz. These counts move charge from anions to cations, so they compare only between sites with like neighbours, and to about 0.03 electron. A positive imbalance makes Vzz more positive, but uneven p orbitals, which aren't counted, often outweigh it."]}, "run_times": {"this_property": ["r²SCAN+rVV10 single point with electric field gradients (11 atoms, 5×5×5 k-mesh): 14 s on 16 vCPUs (Intel Xeon).", "r²SCAN+rVV10 single point (11 atoms, 5×5×5 k-mesh): 9 s on 16 vCPUs (Intel Xeon).", "Together these used 6.1 vCPU-minutes."]}}